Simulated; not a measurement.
{"formula": "Na3AsOS3", "space_group": "Cmc2_1", "property": "relaxed structure and formation energy", "method": {"name": "r²SCAN", "program": "dft", "known_error": "On compounds other than oxides and halides in our tests, it missed measured formation enthalpies by 0.06 eV per atom and volumes by 1.6% on average. Its competing phases and elements may have used any of our builds. Put on one zero, their energies agreed within 0.13 meV per atom in nine of ten, but about one magnetic run in fifty ended in another state."}, "notes": ["A learned potential took the relaxation's first steps, and DFT finished it. No distortion of lower symmetry was looked for, except any that an order of spins or orbitals brings, so the crystal may be unstable against one.", "The hull is built from a list of measured and predicted phases of these elements, in the same method. Most of those were relaxed by a learned potential and then loosely by DFT, which in a few left the potential's cell as it was.", "A label such as Na1 counts that element's sites, in the structure's order.", "Our list of phases has no other structure of this formula, so none was compared.", "The gap in r²SCAN is typically 20 to 30% too narrow, by our tests."], "structure": {"cell": {"a": 9.67, "b": 11.794, "c": 5.96}, "sites": [["Na", "4a", 0, 0.1319, 0], ["Na", "8b", 0.2031, 0.3826, 0.0469], ["As", "4a", 0, 0.2963, 0.4419], ["O", "4a", 0, 0.3062, 0.159], ["S", "4a", 0, 0.1151, 0.525], ["S", "8b", 0.1887, 0.3715, 0.5671]], "relaxed_in": "r²SCAN", "before_relaxation": {"source": "a calculated one from the Open Quantum Materials Database", "space_group": "Cmc2_1", "cell": {"a": 9.679, "b": 11.787, "c": 6.016}, "sites": [["Na", "4a", 0, 0.1318, 0], ["Na", "8b", 0.202, 0.384, 0.0491], ["As", "4a", 0, 0.2952, 0.449], ["O", "4a", 0, 0.3055, 0.1635], ["S", "4a", 0, 0.1127, 0.5322], ["S", "8b", 0.1899, 0.3711, 0.5742]]}}, "values": {"formation_energy_eV_per_atom": -1.177, "energy_above_hull_meV_per_atom": 11, "cohesive_energy_eV_per_atom": 3.4, "band_gap_eV": 2.67, "gap_is_direct": true, "least_direct_gap_eV": 2.67, "density_g_per_cm3": 2.5, "volume_Å3_per_atom": 21.24, "magnetic_order": "none", "dimensions_of_bonding": 3, "is_polar": true, "nearest_neighbours_Å": {"As–O": 1.69, "As–S": 2.16, "Na–O": 2.26}, "neighbours": {"Na1": "1 O at 2.26 Å and 5 S at 2.84 to 3.14 Å [NaOS₅ octahedron, uneven bonds, angles 69 to 119°]", "Na2": "1 O at 2.26 Å and 5 S at 2.87 to 3.18 Å [NaOS₅ octahedron, uneven bonds, angles 69 to 110°]", "As": "1 O at 1.69 Å and 3 S (2 at 2.16 and 1 at 2.19 Å) [AsOS₃ tetrahedron, angles 107 to 115°]", "O": "1 As at 1.69 Å and 3 Na at 2.26 Å", "S1": "1 As at 2.19 Å and 5 Na at 2.84 to 3.14 Å", "S2": "1 As at 2.16 Å and 5 Na at 2.87 to 3.18 Å"}, "shortest_distances_of_other_pairs_Å": {"Na–As": 3.23, "Na–Na": 3.56}, "lowest_mixture_of_other_formulas": [{"formula": "Na3AsS3", "space_group": "P2_13", "share_of_atoms": 0.656, "formation_energy_eV_per_atom": -1.018, "structure_is_from": "the Materials Project"}, {"formula": "Na2SO4", "space_group": "Fddd", "share_of_atoms": 0.219, "formation_energy_eV_per_atom": -1.969, "structure_is_from": "the Materials Project"}, {"formula": "NaAsS2", "space_group": "P2_1/c", "share_of_atoms": 0.125, "formation_energy_eV_per_atom": -0.716, "structure_is_from": "the Materials Project"}], "energy_above_that_mixture_meV_per_atom": 11}, "notes_on_the_results": {"notes": ["Through its 1 O and 5 S, Na1 shares edges with 10 Na and 1 As, and corners with 2 Na (Na–S–Na 172°) and 4 As. Through its 1 O and 5 S, Na2 shares edges with 8 Na and 2 As, and corners with 6 Na (Na–O/S–Na 121 to 175°) and 2 As. Through its 1 O and 3 S, As shares edges with 5 Na, and corners with 8 Na.", "The formation energy is relative to bcc Na, black As (not its usual form), O₂ molecules and orthorhombic S₈.", "No moments survive from a start with parallel spins.", "The band gap is direct, at Γ."]}, "run_times": {"relaxation_and_ground_state": ["The learned potential PET-MAD, first guess at the structure, which DFT may not use (16 atoms): 11 s on 4 vCPUs (AMD EPYC).", "r²SCAN single point, 2 runs (16 atoms): 22 s (32 k-points, spin-polarised) and 33 s (120 k-points) on 4 vCPUs (Intel Xeon).", "r²SCAN relaxation (16 atoms, 32 k-points, 6 steps): 29 s on 4 vCPUs (Intel Xeon).", "r²SCAN single point with band energies (16 atoms, 32 k-points, bands at 55 k-points): 18 s on 16 vCPUs (Intel Xeon).", "r²SCAN single point with band energies (16 atoms, 32 k-points, bands at 4 k-points): 15 s on 4 vCPUs (Intel Xeon).", "Together these used 12 vCPU-minutes."]}}